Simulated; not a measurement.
{"series": "Knocking atoms off a monolayer of MoS₂, then modified (S replaced by F: 4 in the cell, or 2.9 per nm²), along the normal", "what_changes": "the kicked atoms", "about": "These values are gathered from the members' own records, and the series may have further members that aren't given here. A pair of members is compared in the methods that have both. The methods disagree on it if two put it in opposite orders, each by more than any stated margin, and it's otherwise too close to tell if one is within that margin. Signs are counted likewise. A percentage is null where the mean size is within the margin. Agreement between methods doesn't show that they're right.", "quantities": [{"quantity": "the least kick that takes it off, in eV", "methods_and_checks": ["Molecular dynamics in r²SCAN in VASP, on few k-points, with each threshold found to within 3%. Where surfaces are compared, each has one site, chosen for its few bonds to the host, and beside a foreign atom if any is. It needn't be the easiest site. A group's atoms all get the same velocity, and the threshold for a recoil of just one of them could be quite different. A sample was searched again in other functionals. Three thresholds in r²SCAN were checked against electron-beam damage. A threshold's largest part is the energy to free an atom, which was checked by 24 elements' cohesive energies, without zero-point or spin–orbit terms. In r²SCAN those are a mean of 0.36 eV (6%) off, and the differences between elements 0.51 eV (25%), of which 94% have the right sign. The three thresholds meet the marks that were set beforehand, and those differences miss theirs, of 20%. Neither check has a surface of this sort, so it's unchecked."], "members": [{"member": "Mo from atom 21, with 6 bonds to F and S", "note": "MoF₂ leaves. It probably has to squeeze past another atom. Its own record lists doubts.", "r²SCAN": 9.27}, {"member": "MoF from atom 20, with 6 bonds to Mo and S", "note": "It probably has to squeeze past another atom.", "r²SCAN": 13.9, "PBEsol": 16.9, "RPBE": 12.9}, {"member": "MoF from atom 21, with 6 bonds to F, Mo and S", "note": "MoF₂ leaves. It probably has to squeeze past another atom. Its own record lists doubts.", "r²SCAN": 11.0}, {"member": "MoF₃ from atom 21, with 7 bonds to Mo and S", "note": "Its own record lists doubts.", "r²SCAN": 9.7}]}, {"quantity": "the frozen removal energy, in eV", "methods_and_checks": ["In VASP, on few k-points. The energy to take the kicked atoms far away with every atom frozen, theirs and the slab's, as single points on the r²SCAN structure. The slab and the free atoms are each neutral, and each the lowest that a few starting spins led to. The other methods start from r²SCAN's electronic states, and only rVV10 has long-range dispersion. Nothing relaxes, so it's more than a desorption energy. It can't be measured."], "members": [{"member": "Mo from atom 21, with 6 bonds to F and S", "note": "Its own record lists doubts.", "r²SCAN": 9.16, "r²SCAN+rVV10": 9.5, "PBEsol": 10.66, "RPBE": 8.42, "HSE06": 8.96}, {"member": "MoF from atom 20, with 6 bonds to Mo and S", "r²SCAN": 11.1, "r²SCAN+rVV10": 11.52, "PBEsol": 12.66, "RPBE": 10.19, "HSE06": 10.78}, {"member": "MoF from atom 21, with 6 bonds to F, Mo and S", "note": "Its own record lists doubts.", "r²SCAN": 8.27, "r²SCAN+rVV10": 8.69, "PBEsol": 9.63, "RPBE": 7.19, "HSE06": 7.78}, {"member": "MoF₃ from atom 21, with 7 bonds to Mo and S", "note": "Its own record lists doubts.", "r²SCAN": 9.96, "r²SCAN+rVV10": 10.52, "PBEsol": 10.75, "RPBE": 7.95, "HSE06": 9.32}], "agreement": {"margin": 0.1, "all methods": {"on_each_member's_sign": {"agree": 4, "disagree": 0}, "on_each_pair's_order": {"agree": 5, "disagree": 1}}, "r²SCAN+rVV10 against r²SCAN": {"on_each_member's_sign": {"agree": 4, "disagree": 0}, "on_each_pair's_order": {"agree": 6, "disagree": 0}, "mean_difference": 0.435, "mean_absolute_difference_as_percent_of_the_mean_size": 4.5, "mean_absolute_difference_in_changes_between_members_as_percent_of_their_mean_size": 7.1}, "PBEsol against r²SCAN": {"on_each_member's_sign": {"agree": 4, "disagree": 0}, "on_each_pair's_order": {"agree": 5, "disagree": 0, "too_close_to_tell": 1}, "mean_difference": 1.3, "mean_absolute_difference_as_percent_of_the_mean_size": 13.5, "mean_absolute_difference_in_changes_between_members_as_percent_of_their_mean_size": 26.4}, "RPBE against r²SCAN": {"on_each_member's_sign": {"agree": 4, "disagree": 0}, "on_each_pair's_order": {"agree": 5, "disagree": 1}, "mean_difference": -1.19, "mean_absolute_difference_as_percent_of_the_mean_size": 12.3, "mean_absolute_difference_in_changes_between_members_as_percent_of_their_mean_size": 42.8}, "HSE06 against r²SCAN": {"on_each_member's_sign": {"agree": 4, "disagree": 0}, "on_each_pair's_order": {"agree": 6, "disagree": 0}, "mean_difference": -0.412, "mean_absolute_difference_as_percent_of_the_mean_size": 4.3, "mean_absolute_difference_in_changes_between_members_as_percent_of_their_mean_size": 16.0}}}]}